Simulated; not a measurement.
{"formula": "Y2TeSe", "space_group": "P6_3/mmc", "property": "relaxed structure and formation energy", "method": {"name": "r²SCAN+rVV10", "program": "dft"}, "notes": ["A learned potential took the relaxation's first steps, and DFT finished it. No distortion of lower symmetry was looked for, except any that an order of spins or orbitals brings, so the crystal may be unstable against one.", "The values with spin–orbit coupling rest on a further run, with no atom moved. All the others leave it out.", "The hull is built from a list of measured and predicted phases of these elements, in the same method. Most of those were relaxed by a learned potential and then loosely by DFT, which in a few left the potential's cell as it was.", "In our tests the cohesive energies of 22 transition metals missed by 0.4 eV per atom on average, and a compound carries its elements' errors in proportion.", "The states at the Fermi level are averaged over about 0.1 eV.", "The formation energy is relative to hcp Y (ferromagnetic in r²SCAN+rVV10, unlike the real metal; the moments lower that metal by about 40 meV per Y atom), trigonal Te and trigonal Se."], "caution": "Some of these results are doubtful; see the notes after them.", "structure": {"cell": {"a": 4.126, "c": 14.186}, "sites": [["Y", "4f", "1/3", "2/3", 0.6082], ["Te", "2c", "1/3", "2/3", 0.25], ["Se", "2a", 0, 0, 0]], "relaxed_in": "r²SCAN+rVV10", "before_relaxation": {"source": "a guess, made by putting other elements into another crystal's structure, and relaxing or resizing it with learned potentials", "space_group": "P6_3/mmc", "cell": {"a": 4.179, "c": 14.019}, "sites": [["Y", "4f", "1/3", "2/3", 0.6071], ["Te", "2c", "1/3", "2/3", 0.25], ["Se", "2a", 0, 0, 0]]}}, "values": {"formation_energy_eV_per_atom": -1.85, "energy_above_hull_meV_per_atom": 0, "cohesive_energy_eV_per_atom": 5.32, "band_gap_eV": 0.0, "states_at_fermi_level_per_eV_per_atom": 0.27, "unenhanced_sommerfeld_coefficient_mJ_per_K2_per_mol_of_atoms": 0.63, "density_g_per_cm3": 6.1, "volume_Å3_per_atom": 26.14, "magnetic_order": "none", "formation_energy_with_spin_orbit_eV_per_atom": -1.844, "band_gap_with_spin_orbit_eV": 0.0, "states_at_fermi_level_with_spin_orbit_per_eV_per_atom": 0.27, "dimensions_of_bonding": 3, "is_polar": false, "nearest_neighbours_Å": {"Y–Se": 2.83, "Y–Te": 3.12}, "neighbours": {"Y": "3 Se at 2.83 Å and 3 Te at 3.12 Å [YSe₃Te₃ octahedron, angles 83 to 93°]", "Te": "6 Y at 3.12 Å", "Se": "6 Y at 2.83 Å"}, "shortest_distances_of_other_pairs_Å": {"Y–Y": 3.89}, "lowest_mixture_of_other_formulas": [{"formula": "Y4TeSe3", "space_group": "P6_3/mmc", "share_of_atoms": 0.667, "formation_energy_eV_per_atom": -1.94, "structure_is_from": "Alexandria"}, {"formula": "YTe", "space_group": "P6_3/mmc", "share_of_atoms": 0.333, "formation_energy_eV_per_atom": -1.578, "structure_is_by_analogy": true}], "energy_above_that_mixture_meV_per_atom": -30}, "notes_on_the_results": {"notes": ["Through its 3 Te and 3 Se, Y shares a face with 1 Y, edges with 9 Y, and corners with 9 Y (Y–Se/Te–Y 135 to 180°).", "The YTe in the mixture lies 35 meV per atom below a measured form, which is in space group Fm-3m (COD 9008769).", "Learned potentials relaxed some other structures of this formula and put them higher, and DFT didn't calculate them, so one may still be lower. The nearest is in space group R3m, and is estimated to lie about 15 meV per atom higher.", "The relaxed crystal is itself among the listed phases, one built by analogy with a form of Y₂CTe.", "No lower state came from starting with parallel spins.", "It has no gap, as the valence and conduction bands overlap, by at least 0.65 eV.", "With spin–orbit coupling it has no gap, as the valence and conduction bands overlap by at least 0.61 eV. Without it there is none, as they overlap by at least 0.65 eV. The two overlaps come from different k-points, so a change in them needn't all be the coupling's."], "on_the_method": {"known_error": "On compounds with a large volume per atom in our tests, it missed measured formation enthalpies by 0.06 eV per atom and volumes by 1.7% on average. Its competing phases and elements may have used any of our builds. Put on one zero, their energies agreed within 0.13 meV per atom in nine of ten, but about one magnetic run in fifty ended in another state."}}, "run_times": {"relaxation_and_ground_state": ["The learned potential PET-MAD, first guess at the structure, which DFT may not use (8 atoms): 15 s on 4 vCPUs (AMD EPYC).", "r²SCAN+rVV10 single point, 5 runs (8 atoms): from 7 s (243 k-points, light settings) to 20 s (72 k-points, spin-polarised) on 4 vCPUs (AMD EPYC), summing to 66 s.", "r²SCAN+rVV10 relaxation (8 atoms, 243 k-points, 5 steps): 8 s on 16 vCPUs (AMD EPYC).", "r²SCAN+rVV10 single point with band energies, 2 runs (8 atoms, 300 k-points): 9 s (bands at 108 k-points) and 11 s (bands at 347 k-points) on 16 vCPUs (AMD EPYC).", "r²SCAN+rVV10 single point with band energies, 2 runs (8 atoms, 300 k-points): 8 s (bands at 6 k-points) and 17 s (bands at 20 k-points) on 4 vCPUs (AMD EPYC).", "r²SCAN+rVV10 single point with density of states (8 atoms, 98 k-points, 784-point k-mesh for the density of states): 15 s on 4 vCPUs (AMD EPYC).", "r²SCAN+rVV10+SOC single point with density of states (8 atoms, 98 k-points, 784-point k-mesh for the density of states): 16 s on 16 vCPUs (AMD EPYC).", "r²SCAN+rVV10+SOC single point with band energies (8 atoms, 98 k-points, bands at 12 k-points): 8 s on 16 vCPUs (AMD EPYC).", "Together these used 22 vCPU-minutes."]}}